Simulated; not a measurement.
{"step": "CH3CHCH* → CH2CHCH* + H*", "face": "TiN(100)", "about": "Part of a network of reactions for the thermal atomic layer deposition of TiN on itself. The slab was cut from the crystal at rev-vdW-DF2's lattice (a = 4.230 Å), and is 6.4 Å thick, with its lowest 50% of atoms held and N and Ti outermost. In rev-vdW-DF2 it had the lowest surface energy of 6 endings with the film's own formula, of 6 low-index faces that aren't polar, each in its smallest cell. In rev-vdW-DF2's tests of this slab with Cl, CO and an adatom, a finer k-mesh than the energies' moved an energy of adsorption by up to 0.03 eV (1.4%), a wider cell (where the site was the same) by 0.010 eV (0.5%), and more held layers by 0.12 eV (6.2%), where the percentages are of those energies' mean size. Its low work function can bring the program's warning of density in the vacuum, but 7.5 Å more vacuum moved the energies of NH₃, NH₂ and Br by under 0.001 eV (0.1% of their binding). Vibrations are taken on a rigid slab, so by the reduced mass the stretch of a bond to one of its N, other than H's, can be a quarter or more too low.", "method": "Plane-wave PAW DFT in our DFT code. rev-vdW-DF2 made the structures and vibrations, from starts that learned potentials proposed, and r²SCAN+rVV10, optB88-vdW and RPBE are single points on those structures. optB88-vdW is close kin to rev-vdW-DF2, so their agreement shows little, and RPBE has no dispersion, so it binds large fragments too weakly. A star marks what is adsorbed. Each fragment is alone in its cell on a clean face, where a film that grows is crowded and rough. Energies are electronic, with no zero-point energy unless they say so. The slab is Ti48N48, with its lowest 48 atoms held, in a cell of 1.07 nm² by 25 Å, with a dipole correction. Its k-mesh is 2×2 shifted for structures and 3×3 for energies, which are extrapolated from a Gaussian smearing of 0.2 eV. Each energy had a search for lower electronic states. rev-vdW-DF2's also tested for a magnet, and the other methods have spin only where it found one. Wavenumbers are with the slab held still, so by the reduced mass the stretch of a bond to one of its atoms is too low, by up to about half where that atom is much the lighter. Reactants and products are each at their lowest found, and apart, from runs that aren't among those timed here. Atoms count as bonded within 1.22 times the sum of their covalent radii plus 0.1 Å, and hollows of different stacking aren't told apart.", "search": "The learned potential PET-MAD began 18 scans and 40 guesses with the bonds half made, and refined the lowest, which it also tried at 24 other places. Another learned potential climbed from 32 copies of the lowest tops. DFT tried 1 of the lowest paths, and a lower one may exist. Moves between sites and conformers are taken to be faster than the step. One calculator jumped between all these structures, which is the likely cause of any warning on its trajectory's energy.", "known_errors": ["Against 15 barriers of small molecules on Ru, Rh, Ir and NiAl, derived from measurements (three are those of functionals that match molecular beams, one of them RPBE), the mean absolute error was 0.41 eV (46% of the mean size) in rev-vdW-DF2, 0.50 (55%) in r²SCAN+rVV10, 0.35 (39%) in optB88-vdW and 0.16 (18%) in RPBE. On average rev-vdW-DF2 put the 7 from the gas 0.56 eV (77%) too low, the 5 splittings on the surface 0.29 eV (31%) too low and the 3 recombinations 0.28 eV (22%) too high. In rev-vdW-DF2, 29 differences between them of over 0.2 eV (0.87 on average) were 58% off, and 86% had the right sign. So rev-vdW-DF2 missed our pass mark (0.2 eV and 25%, with differences under 50% off and 85% right in sign). RPBE met it. Trends between faces are barely tested. No measured case had a halogen, a precursor or a large ligand, or was on Mo or a silicide.", "A random 162 steps were searched again on PET-MAD alone, about three times as hard and from another seed. In rev-vdW-DF2 its top was over 0.1 eV lower (about 14% of a typical barrier) in 24, and that much higher in 11. Only 10 of the lower ones were converged saddles that lead to the products, and those were at most 0.5 eV lower.", "As a test of the program alone, VASP made r²SCAN+rVV10 single points on the same structures for 1099 steps of smaller fragments without spin. Its barriers differed from our DFT code's by a mean 0.004 eV (0.6% of their mean size), and by at most 0.03."], "outcome": "The top is a saddle that was converged on DFT's forces, with a negative curvature along its mode. DFT relaxations from its two sides gave the structures before and after it. Those could stop at 0.05 eV/Å, so either may be a shelf and no true minimum.", "top_above_the_reactants_eV": {"rev-vdW-DF2": 1.32, "r²SCAN+rVV10": 1.33, "optB88-vdW": 1.4, "RPBE": 1.53, "range": "0.21 eV, 15% of their mean size (0.08 eV without RPBE)"}, "reaction_energy_eV": {"rev-vdW-DF2": 1.07, "r²SCAN+rVV10": 0.85, "optB88-vdW": 0.97, "RPBE": 1.1, "range": "0.25 eV, 25% of their mean size (0.22 eV without RPBE)", "signs": "agree"}, "rates": {"about": "By transition-state theory, at kT/h over the highest in free energy of the top and the two sides, with no tunnelling, diffusion or count of equivalent paths. Where two fragments meet, a constant is per site, and is to be multiplied by both coverages. The adsorbate's atoms vibrate harmonically on a rigid slab, with imaginary modes and those under 50 cm⁻¹ raised to that, which understates the entropy of what is loosely bound.", "°C": [200, 300, 400], "forward": {"rev-vdW-DF2_zero_point_change_to_the_top_eV": -0.14, "rev-vdW-DF2_prefactor_over_the_top_at_300_°C_per_s": "6.4e+11", "log10_rate_constant_per_s": {"rev-vdW-DF2": [-0.8, 1.4, 3.0], "r²SCAN+rVV10": [-0.8, 1.4, 2.9], "optB88-vdW": [-1.6, 0.7, 2.4], "RPBE": [-3.0, -0.4, 1.4], "range": [2.2, 1.8, 1.6], "range_without_RPBE": [0.8, 0.7, 0.6]}}, "backward": {"rev-vdW-DF2_zero_point_change_to_the_top_eV": 0.05, "rev-vdW-DF2_prefactor_over_the_top_at_300_°C_per_s": "1.1e+12", "log10_rate_constant_per_s": {"rev-vdW-DF2": [8.9, 9.4, 9.8], "r²SCAN+rVV10": [6.5, 7.4, 8.1], "optB88-vdW": [6.9, 7.8, 8.4], "RPBE": [7.0, 7.8, 8.4], "range": [2.4, 2.0, 1.7], "range_without_RPBE": [2.4, 2.0, 1.7]}}}, "in_rev-vdW-DF2": {"apart": {"CH3CHCH*": "C to 1 Ti", "CH2CHCH*": "C to 1 Ti (×2)", "H*": "H to 1 Ti"}, "along_the_path": {"before": {"eV_against_the_top_on_the_structures_mesh": -1.34, "parting_C5–H7_Å": 1.11, "bonded": "C to 1 Ti"}, "top": {"eV_against_the_top_on_the_structures_mesh": 0.0, "parting_C5–H7_Å": 1.62, "bonded": "C to 1 Ti (×2); H to 1 N and 1 Ti"}, "after": {"eV_against_the_top_on_the_structures_mesh": -0.13, "parting_C5–H7_Å": 2.4, "bonded": "C to 1 Ti (×2); H to 1 N"}}, "at_the_top": {"bonds_to_the_slab_Å": {"C1–Ti(s)": [2.14], "C5–Ti(s)": [2.34], "H7–N(s)": [1.18], "H7–Ti(s)": [1.95]}, "own_bonds_Å": {"C1–H2": 1.1, "C1–C3": 1.35, "C3–H4": 1.1, "C3–C5": 1.49, "C5–H6": 1.11, "C5–H8": 1.1}, "bader_charge_e": -0.59, "bader_charges_e": {"C1": -0.42, "H2": -0.03, "C3": -0.07, "H4": -0.01, "C5": -0.36, "H6": -0.01, "H7": 0.34, "H8": -0.02}, "work_function_eV": {"clean": 3.17, "with_it": 3.67}, "d_band_centre_of_the_bonded_atoms_when_clean_eV": 0.79, "largest_move_of_a_slab_atom_Å": 0.25, "wavenumbers_cm-1": "629i 93 148 239 283 337 409 536 587 678 909 935 981 1010 1063 1152 1279 1369 1497 1592 2849 2916 2950 2965", "structure_Å": "C1 0.00 0.00 2.21; H2 0.53 0.75 2.82; C3 -0.46 -1.08 2.88; H4 -0.25 -1.20 3.96; C5 -1.23 -2.19 2.25; H6 -2.31 -1.96 2.24; H7 -0.16 -2.11 1.03; H8 -1.12 -3.15 2.78; Ti(s) -0.04 0.21 0.08; Ti(s) -1.78 -2.38 -0.02; N(s) 0.41 -1.98 0.00"}}, "run_times": ["a search for a fragment's poses with the learned potential PET-MAD (104 atoms): 682 s on 16 vCPUs (Intel Xeon).", "a search for a step's saddles with the learned potential PET-MAD (104 atoms): 1,328 s on 16 vCPUs (Intel Xeon).", "rev-vdW-DF2 search for a saddle and its ends in our DFT code, with the learned potential PET-MAD choosing the steps (104 atoms): 376 s on 16 vCPUs (AMD EPYC).", "rev-vdW-DF2 relaxation of a slab in our DFT code (96 atoms): 72 s on 16 vCPUs (Intel Xeon).", "rev-vdW-DF2 single point on a slab in our DFT code, with a search for lower electronic states, 3 runs (96 to 104 atoms): 53 to 682 s each on 16 vCPUs (AMD EPYC, Intel Xeon).", "r²SCAN+rVV10 single point on a slab in our DFT code, with a search for lower electronic states, 2 runs (96 to 104 atoms): 141 to 477 s each on 16 vCPUs (AMD EPYC, Intel Xeon).", "optB88-vdW single point on a slab in our DFT code, with a search for lower electronic states, 2 runs (96 to 104 atoms): 53 to 141 s each on 16 vCPUs (AMD EPYC).", "RPBE single point on a slab in our DFT code, with a search for lower electronic states, 2 runs (96 to 104 atoms): 42 to 125 s each on 16 vCPUs (AMD EPYC, Intel Xeon).", "searches for saddles and their ends with a learned potential, and not DFT (104 atoms): 16 s on one shared H100.", "rev-vdW-DF2 force constants of an adsorbate by finite differences in our DFT code, 2 runs (104 atoms): 334 to 499 s each on 16 vCPUs (AMD EPYC)."]}